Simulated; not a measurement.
{"formula": "Sr2CaO3", "space_group": "Fddd", "property": "Seebeck coefficient against doping and temperature", "of": {"carriers": "electrons"}, "method": {"name": "Boltzmann equation at a constant relaxation time, on r²SCAN's bands with spin–orbit coupling", "program": "The DFT code and BoltzTraP2 26.3.1", "known_error": "In our only tests with gaps over 1 eV in r²SCAN, on three oxides and TiCoSb, whose gaps reach 2.2 eV, it fell short of all 14 measured coefficients, typically by a third. Our checks add no k-points between the lines that a note describes, so a value can occasionally be off by several times what they show, above all where many bands cross near an edge, as in a supercell."}, "notes": ["Each mass is that of one parabolic band with as many electrons and the same conductivity or Seebeck coefficient.", "The values without an axis are for grains of all orientations side by side.", "While one sign of carrier conducts, the coefficient depends on how the relaxation time changes with energy, and not on its length. The second set of values has scattering in proportion to the density of states, which in doped crystals missed measurements by more, nearly always falling short, and sometimes had the wrong sign.", "The highest power factor is sought among the dopings of 10¹⁷ to 10²¹ per cm³ that give the coefficient the carriers' own sign, and leave the Fermi level within 0.5 eV of the gap.", "Doping only moves the Fermi level in the static crystal's bands, which is crude at 10²¹ per cm³. Phonon drag and polarons are left out, and whether the crystal can be so doped or so heated isn't calculated.", "The remaining notes are on the crystal's structure and ground state.", "The gap in r²SCAN is typically 20 to 30% too narrow, by our tests."], "structure": {"origin_choice": 2, "cell": {"a": 7.134, "b": 10.085, "c": 21.387}, "sites": [["Sr", "16g", 0.125, 0.125, 0.041], ["Sr", "16g", 0.125, 0.125, 0.3761], ["Ca", "16g", 0.125, 0.125, 0.5419], ["O", "16e", 0.386, 0.125, 0.125], ["O", "32h", 0.1197, 0.3693, 0.7109]], "relaxed_in": "r²SCAN", "starting_structure": "a calculated one from the Alexandria database"}, "values": {"net_doping_per_cm3": [1e+18, 1e+19, 1e+20, 1e+21], "seebeck_coefficient_microvolt_per_K": {"300 K": [-522, -326, -145, -37], "600 K": [-612, -414, -222, -70], "900 K": [-663, -465, -270, -98]}, "seebeck_coefficient_with_scattering_by_density_of_states_microvolt_per_K": {"300 K": [-479, -283, -110, -24], "600 K": [-567, -369, -181, -47], "900 K": [-618, -420, -227, -69]}, "seebeck_coefficient_by_axis_microvolt_per_K": {"a": {"300 K": [-523, -326, -145, -38], "600 K": [-612, -415, -223, -74], "900 K": [-665, -467, -272, -104]}, "b": {"300 K": [-522, -326, -145, -41], "600 K": [-613, -415, -224, -71], "900 K": [-664, -466, -271, -98]}, "c": {"300 K": [-522, -326, -145, -33], "600 K": [-610, -412, -220, -63], "900 K": [-658, -460, -265, -92]}}, "conductivity_over_relaxation_time_1e18_per_ohm_m_s": {"300 K": [0.052, 0.52, 5.2, 50], "600 K": [0.051, 0.51, 5.1, 49], "900 K": [0.05, 0.5, 5.0, 47]}, "conductivity_over_relaxation_time_by_axis_1e18_per_ohm_m_s": {"a": {"300 K": [0.053, 0.53, 5.2, 50], "600 K": [0.052, 0.52, 5.2, 50], "900 K": [0.051, 0.51, 5.1, 49]}, "b": {"300 K": [0.053, 0.52, 5.2, 52], "600 K": [0.052, 0.52, 5.1, 51], "900 K": [0.051, 0.51, 5.1, 49]}, "c": {"300 K": [0.052, 0.52, 5.1, 47], "600 K": [0.051, 0.51, 5.0, 45], "900 K": [0.049, 0.49, 4.9, 44]}}, "fermi_level_above_the_conduction_band_bottom_eV": {"300 K": [-0.09, -0.03, 0.05, 0.28], "600 K": [-0.24, -0.12, 0.02, 0.27], "900 K": [-0.4, -0.23, -0.03, 0.26]}, "conductivity_mass_in_electron_masses": {"300 K": [0.54, 0.54, 0.54, 0.57], "600 K": [0.55, 0.55, 0.55, 0.58], "900 K": [0.56, 0.56, 0.56, 0.6]}, "seebeck_mass_in_electron_masses": {"300 K": [1.2, 1.2, 1.2, 1.2], "600 K": [1.2, 1.3, 1.3, 1.2], "900 K": [1.2, 1.2, 1.2, 1.2]}, "highest_power_factor_over_relaxation_time_1e10_W_per_m_K2_s": {"300 K": 11, "600 K": 30, "900 K": 51}, "doping_at_that_power_factor_per_cm3": {"300 K": 1e+20, "600 K": 3e+20, "900 K": 5e+20}, "seebeck_coefficient_at_that_power_factor_microvolt_per_K": {"300 K": -132, "600 K": -137, "900 K": -147}, "gap_of_these_bands_eV": 3.85}, "ground_state": {"method": "r²SCAN", "program": "dft", "energy_above_hull_meV_per_atom": 26, "magnetic_order": "none"}, "notes_on_the_results": {"notes": ["The bands have a gap of 3.85 eV, against a gap of 3.87 eV without spin–orbit coupling.", "Within 0.3 eV of their bottom, the conduction bands have minima at the zone-boundary point k = (0, 1, 0) (one valley, shared by 2 bands) and at Γ (one valley). Here k is in the reciprocal axes of the conventional cell. Valleys with a barrier of under 15 meV between them count as one. Where two bands cross, the interpolation can make the crossing look like a valley.", "The sums count the calculated bands' states within 1.2 eV of the band edges, with BoltzTraP2's limit on the Fermi function's argument (fd._FD_XMAX) set to 60. For the second set, our script finds the mean squared velocity at each energy in bins of 0.005 meV, on up to eight randomly shifted k-meshes.", "BoltzTraP2 interpolated the bands from 851 k-points that symmetry leaves distinct, and misses further points near the edges by about 2 meV. The crystal's lattice planes lie up to 10.7 Å apart, so each k-point near a band edge was put on a line of 16 across the zone, at right angles to those planes. As a check, the sums were repeated with lines of half as many, and with a Fourier series that is smoother from one line to the next, each time with other random shifts. That changes the given tables of Seebeck coefficients and conductivities by 1% or less, with a coefficient's size taken as at least 86 μV/K and at most 500."]}, "run_times": {"this_property": ["r²SCAN+SOC single point with band energies, 3 runs (24 atoms, 32 k-points): from 33 s (bands at 27 k-points) to 2.0 min (bands at 142 k-points) on 16 vCPUs (AMD EPYC), summing to 4.4 min.", "r²SCAN+SOC single point with band energies, 3 runs (24 atoms, 32 k-points, bands at 198 k-points): 2.4 to 2.5 min each on 16 vCPUs (Intel Xeon), summing to 7.2 min.", "BoltzTraP2, band interpolation and Boltzmann transport, 3 runs (24 atoms, 35 bands): from 34 s to 50 s (both of those: 851 irreducible k-points) on 4 vCPUs (AMD EPYC), summing to 2.0 min.", "BoltzTraP2, band interpolation and search for valleys (24 atoms, 35 bands, 263 irreducible k-points): 3 s on 4 vCPUs (AMD EPYC).", "Together these used 3.2 vCPU-hours."]}}